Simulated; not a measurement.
{"formula": "LaAg5Cl8", "space_group": "I-4", "property": "orbital make-up of the electronic states", "method": {"name": "r²SCAN, with Löwdin's projections of the states", "program": "our DFT code", "known_error": "In our tests on 61 crystals, our DFT code and VASP agreed within 0.05 eV on a centre and 1 point on a share nine times in ten, but another choice of orbitals often changes a share by 10 to 60% of itself, and typically moves a centre by 0.1 eV, or by 0.3 for an early metal's d and 0.7 for a metal's p."}, "notes": ["Our DFT code projects the states on free atoms' orbitals, made orthogonal by Löwdin's method, and our own script averages over energy, so counts and shares are approximate.", "A shell's centre is the mean energy of the middle 80% of its filled states, over all its element's atoms, and its marks are the means around their 10% and 90% points. Its count includes its share of the bonds, so a formally empty shell has one too.", "Energies are from the valence-band top, and states are counted down to −12 eV, or −17 for La 5d and Cl 3p. A shell may have gaps between its marks, so its centre is a mean and needn't be a level. Weight in a distant band can pull a mark far out, and the centre too.", "The shares of the highest filled and the lowest empty state are means over any states that are degenerate with them. Those within 0.3 eV can differ, since a flatter band nearby can outweigh that state.", "The d shell of La is wide enough to take in part of the neighbours' states, so its weight in the filled states can be too high.", "The f shell of La is empty in the free atom, so its count is mixed in from other states, and its weight in the filled states depends much on the projection.", "r²SCAN puts the empty f levels of La too low, so their share of the lowest empty states can be too high.", "The remaining notes are on the crystal's structure and ground state.", "r²SCAN puts Cu's and Ag's filled d levels too high, so such a compound's gap is typically 1 to 2 eV too narrow, and can close."], "caution": "Some of these results are doubtful; see the notes after them.", "structure": {"cell": {"a": 8.767, "c": 8.317}, "sites": [["Ag", "2a", 0, 0, 0], ["Ag", "8g", 0.1188, 0.2465, 0.6498], ["La", "2c", 0, 0.5, 0.25], ["Cl", "8g", 0.0261, 0.3029, 0.9456], ["Cl", "8g", 0.0475, 0.1946, 0.3383]], "relaxed_in": "r²SCAN", "starting_structure": "a calculated one from the Alexandria database"}, "values": {"filled_shells": {"Ag 4d": {"electrons_per_atom": 9.9, "centre_eV": -1.97, "lower_mark_eV": -3.6, "upper_mark_eV": -0.8}, "La 5d": {"electrons_per_atom": 1.6, "centre_eV": null, "lower_mark_eV": null, "upper_mark_eV": -1.4}, "La 4f": {"electrons_per_atom": 0.2, "centre_eV": -2.36, "lower_mark_eV": -3.9, "upper_mark_eV": -0.6}, "Cl 3p": {"electrons_per_atom": 5.5, "centre_eV": -2.97, "lower_mark_eV": -4.3, "upper_mark_eV": -0.8}}, "shares_within_0.3_eV_of_the_valence_band_top_percent": {"Ag 4d": 50, "Cl 3p": 48, "the rest": 1}, "shares_within_0.3_eV_of_the_conduction_band_bottom_percent": {"Cl 3p": 6, "La 4f": 3, "Ag 4d": 1, "La 5d": 1, "the rest": 90}, "shares_of_the_highest_filled_state_percent": {"Cl 3p": 52, "Ag 4d": 47, "the rest": 1}, "shares_of_the_lowest_empty_state_percent": {"Cl 3p": 3, "Ag 4d": 2, "La 4f": 1, "La 5d": 1, "the rest": 94}}, "ground_state": {"method": "r²SCAN", "program": "our DFT code", "energy_above_hull_meV_per_atom": 37, "magnetic_order": "none"}, "notes_on_the_results": {"notes": ["Part of La 5d lies far down, among the s bands, which pull its lower mark down to −15.0 eV, and can pull its centre too, which comes out at −4.96 eV, so neither is given as a value.", "The rest of the states lies in shells that aren't named, such as most elements' outer s, or in no orbital, as between the atoms. At the conduction-band bottom it is so large that the named shells are a poor description. Most metals' empty p shells aren't projected on, so their neighbours' counts and shares take in part of that weight."]}, "run_times": {"this_property": ["Our DFT code, r²SCAN single point with density of states (14 atoms, 4×4×4 k-mesh, 9×9×9 k-mesh for the density of states): 44 s on 16 vCPUs (Intel Xeon)."]}}